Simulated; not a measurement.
{"formula": "Sr2CaBi2", "space_group": "Ibam", "property": "Bader charges", "method": {"name": "r²SCAN+rVV10, with Bader's analysis of the density", "program": "our DFT code", "known_error": "In our tests on over 100 crystals, our DFT code's and VASP's mean charges of an element differed by 0.01 e in the median, and by about 0.3 e at most, in perchlorates, where our DFT code's match a calculation with all the electrons."}, "notes": ["A Bader charge is not an oxidation state: in a salt it's usually smaller, and in an alloy it also counts how the atoms share the space.", "Our own script averages the atoms' charges, and gives any maximum of the density on a bond between two like atoms of a non-metal or metalloid to those atoms.", "The values leave out spin–orbit coupling.", "The remaining notes are on the crystal's structure and ground state.", "Without spin–orbit coupling, the gap in r²SCAN+rVV10 of a compound of Pb, Bi or Po can be far wider than the real one, as it is in PbTe and Bi₂Te₃.", "With spin–orbit coupling a gap in r²SCAN+rVV10 is usually too narrow, so it needn't be nearer the real one than the gap without."], "structure": {"cell": {"a": 8.471, "b": 13.205, "c": 7.052}, "sites": [["Sr", "8j", 0.1462, 0.356, 0], ["Ca", "4a", 0, 0, 0.25], ["Bi", "8j", 0.2477, 0.6131, 0]], "relaxed_in": "r²SCAN+rVV10", "starting_structure": "a calculated one from the Alexandria database"}, "values": {"mean_charges_e": {"Sr": 1.4, "Ca": 1.31, "Bi": -2.06}, "mean_basin_volumes_Å3": {"Sr": 24.1, "Ca": 16.9, "Bi": 66.1}}, "ground_state": {"method": "r²SCAN+rVV10", "program": "our DFT code", "energy_above_hull_meV_per_atom": 57, "magnetic_order": "none"}, "run_times": {"this_property": ["Our DFT code, r²SCAN+rVV10 single point with Bader charges (10 atoms, 120 k-points): 37 s on 4 vCPUs (AMD EPYC)."]}}